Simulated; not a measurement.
{"material": "rutile TiO₂ with 1 Ga for Ti and 1 V for Ti in 8 formula units, in the lowest arrangement found, stress-free", "wanted": "its energy against competing phases", "series": ["rutile TiO₂ with 1 M for Ti and 1 V for Ti in 8 formula units, in the lowest arrangement found, stress-free: M changes", "rutile TiO₂ with 1 Ga for Ti in 8 formula units, made neutral, in the lowest arrangement found, stress-free: what makes it neutral changes", "rutile TiO₂ with 1 Ga for Ti and 1 M for Ti in 8 formula units, in the lowest arrangement found, stress-free: M changes", "rutile TiO₂ with n times 1 Ga for Ti and 1 V for Ti, in the lowest arrangement found, stress-free: the share changes"], "method": "Plane-wave PAW DFT in VASP 6.6.1 (a patched build, r10), at 0 K and without spin, in a neutral periodic cell, Ti₆GaVO₁₆. It has a cutoff of 600 eV, mostly the GW potentials, a correction for Pulay stress, and 16 k-points, moved a quarter of a step off Γ. The learned potential PET-MAD relaxed all 4 distinct arrangements of the added and missing atoms. It then searched for distortions from 37 shaken starts, and PBEsol relaxed its lowest 3 minima and went on from the lowest. Each functional relaxed the atoms and the lattice itself, and went on downhill wherever a vibration at Γ was unstable, alone or with a strain, whose stiffness was taken from the learned potential. So only distortions with this cell's period were tried. Each other phase has its own search and relaxations, in a cell and on a k-mesh of its own. The α-PbO₂-type cell had no test of its vibrations in DFT. HSE06's energies are for the r²SCAN+rVV10 structures, as PBEsol's on a fine k-mesh plus the hybrid's change from it on a coarse one.", "definitions": "A formula unit is that of the undoped host, TiO₂, with its share of any added or missing atoms. Energies have no zero-point or thermal part, and no surfaces. A cell's framework is the bonds of the cations on Ti's sites, up to 1.3 times each one's mean length. The cell counts as its phase while it keeps most of the ideal framework's bonds, gains few others, and keeps roughly its shape, so it may be tilted, distorted, or rebuilt around a dopant. Coordinations are Hoppe's effective ones.", "known_errors": ["Against measurements, where the first method is judged by marks that were set beforehand.", "The enthalpy from undoped rutile to anatase, brookite and α-PbO₂-type TiO₂, in r²SCAN+rVV10, PBEsol, the LDA and HSE06: 3 changes are off by 169%, 287%, 240% and 305% of their mean size (mark 50%); the sign is right in 0, 0, 0 and 0 of 3 (mark 100%). That misses.", "Every method here puts undoped anatase, brookite and α-PbO₂-type TiO₂ below rutile, though all three are measured to lie above it.", "In four cases, finer k-meshes moved these energies by up to 1.5 meV per formula unit (6% of that difference), and HSE06's by up to 4 meV (1% of that one).", "A doped cell is one arrangement, and not an average over them. So the arrangement, and the cell's shape, can decide the sign of a change, and of a trend with the share.", "The learned potential slightly favours polar forms. Of the first 135 cells that were searched again from another seed, two ended lower, by 1 and 4 meV per formula unit. "], "the anatase phase's energy over the rutile one's, in meV per formula unit": {"r²SCAN+rVV10": 37.1, "PBEsol": -19.0, "LDA": 2.5, "HSE06": -39.5, "methods_agree_on_the_sign": "no"}, "the α-PbO₂-type phase's energy over the rutile one's, in meV per formula unit": {"r²SCAN+rVV10": -35.8, "PBEsol": -28.5, "LDA": -42.0, "HSE06": -9.5, "methods_agree_on_the_sign": "yes"}, "changes": {"from": "rutile TiO₂, stress-free", "the anatase phase's energy over the rutile one's, in meV per formula unit": {"r²SCAN+rVV10": 41.4, "PBEsol": 43.8, "LDA": 37.1, "HSE06": 51.8, "methods_agree_on_the_sign": "yes"}, "the α-PbO₂-type phase's energy over the rutile one's, in meV per formula unit": {"r²SCAN+rVV10": -9.2, "PBEsol": -6.1, "LDA": -13.5, "HSE06": -3.3, "methods_agree_on_the_sign": "yes"}}, "each_phase_in_r²SCAN+rVV10": {"rutile": {"space_group": "P1", "a_b_c_A": [4.589, 4.586, 2.943], "volume_per_formula_unit_A3": 30.97, "mean_bond_A_and_coordination": {"Ti": [1.936, 5.6], "V": [1.79, 4.3], "Ga": [1.977, 6.0]}, "framework's_bonds": {"ideal": 48, "lost": 0, "new": 0}, "largest_shift_from_an_ideal_site_A": 0.28, "HSE06_gap_eV": 3.12}, "anatase": {"space_group": "P-42m", "a_b_c_A": [3.75, 3.75, 9.567], "volume_per_formula_unit_A3": 33.63, "mean_bond_A_and_coordination": {"Ti": [1.942, 5.9], "Ga": [1.969, 6.0], "V": [1.867, 5.9]}, "framework's_bonds": {"ideal": 48, "lost": 0, "new": 0}, "largest_shift_from_an_ideal_site_A": 0.07, "HSE06_gap_eV": 3.43}, "α-PbO₂-type": {"space_group": "P1", "a_b_c_A": [4.512, 5.499, 4.861], "volume_per_formula_unit_A3": 30.15, "mean_bond_A_and_coordination": {"Ti": [1.934, 5.4], "V": [1.805, 4.5], "Ga": [1.977, 5.9]}, "framework's_bonds": {"ideal": 48, "lost": 0, "new": 0}, "largest_shift_from_an_ideal_site_A": 0.11, "HSE06_gap_eV": 3.58}}, "run_times": ["a search with the learned potential PET-MAD, 3 runs (24 atoms): 93 to 113 s each on 16 vCPUs (AMD EPYC).", "PBEsol relaxation in VASP, 15 runs (24 atoms): 83 to 442 s each on 16 vCPUs (AMD EPYC, Intel Xeon).", "PBEsol forces on displaced atoms in VASP, 13 runs (24 atoms): 726 to 1,694 s each on 16 vCPUs (AMD EPYC, Intel Xeon).", "r²SCAN+rVV10 relaxation in VASP, 3 runs (24 atoms): 487 to 1,472 s each on 16 vCPUs (AMD EPYC, Intel Xeon).", "PBEsol permittivity and Born charges by perturbation theory in VASP, 3 runs (24 atoms): 965 to 1,338 s each on 16 vCPUs (AMD EPYC, Intel Xeon).", "r²SCAN+rVV10 forces on displaced atoms in VASP, 7 runs (24 atoms): 835 to 1,359 s each on 16 vCPUs (AMD EPYC).", "r²SCAN+rVV10 forces on a crystal that slides across the grid in VASP, 2 runs (24 atoms): 416 to 707 s each on 16 vCPUs (Intel Xeon).", "r²SCAN+rVV10 relaxation under constant forces in VASP, 2 runs (24 atoms): 1,465 to 1,629 s each on 16 vCPUs (AMD EPYC).", "r²SCAN+rVV10 levels on a fine mesh in VASP (24 atoms): 845 s on 16 vCPUs (AMD EPYC).", "PBEsol relaxation under constant forces in VASP, 2 runs (24 atoms): 285 to 296 s each on 16 vCPUs (AMD EPYC).", "PBEsol levels on a fine mesh in VASP, 4 runs (24 atoms): 329 to 573 s each on 16 vCPUs (AMD EPYC).", "LDA relaxation in VASP, 3 runs (24 atoms): 92 to 453 s each on 16 vCPUs (AMD EPYC).", "LDA forces on displaced atoms in VASP, 5 runs (24 atoms): 151 to 678 s each on 16 vCPUs (AMD EPYC, Intel Xeon).", "LDA permittivity and Born charges by perturbation theory in VASP (24 atoms): 881 s on 16 vCPUs (AMD EPYC).", "LDA relaxation under constant forces in VASP, 2 runs (24 atoms): 312 to 369 s each on 16 vCPUs (AMD EPYC).", "LDA levels on a fine mesh in VASP (24 atoms): 433 s on 16 vCPUs (AMD EPYC).", "HSE06 single point in VASP, 3 runs (24 atoms): 568 to 927 s each on 32 vCPUs (AMD EPYC).", "dielectric-dependent hybrid single point in VASP (24 atoms): 672 s on 32 vCPUs (AMD EPYC).", "a search with the learned potential PET-MAD (24 atoms): 97 s on 32 vCPUs (AMD EPYC)."]}